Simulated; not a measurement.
{"series": "Ions by the loss of F from TaF3Clₙ, in the gas", "what_changes": "the number of Cl ligands, n", "about": "These values are gathered from the members' own records, and the series may have further members that aren't given here. A pair of members is compared in the methods that have both. The methods disagree on it if two put it in opposite orders, each by more than any stated margin, and it's otherwise too close to tell if one is within that margin. Signs are counted likewise. A percentage is null where the mean size is within the margin. Agreement between methods doesn't show that they're right.", "quantities": [{"quantity": "the threshold at 0 K of dissociative attachment, with the electron on what is lost, in eV", "methods_and_checks": ["A threshold is the least energy that an electron has to bring for the parts at rest, with no barrier or resonance calculated, and a negative one means that the step gives out energy. Single points in PySCF, in a triple-zeta basis with diffuse functions (quadruple zeta for CCSD(T)), on ωB97X-D3(BJ) structures, with a shared spin–orbit shift and, unless the value is vertical, zero-point energy. A member may never have been made. Each ion has the lowest form that any start reached. Other isomers weren't searched for, and may lie lower. Thresholds of attachment aren't checked against measurements."], "members": [{"member": "e⁻ + TaF3 → TaF2 + F⁻", "note": "The methods disagree on the spin of TaF2: the doublet is lower in ωB97M-V, by up to 0.05 eV. The relaxed TaF2 is taken as the quartet in every method.", "ωB97M-V": 3.37, "PBE0-D3(BJ)": 3.1, "r²SCAN-D4": 3.19, "B2GP-PLYP-D3(BJ)": 3.25, "CCSD(T)": 3.25}, {"member": "e⁻ + TaF3Cl → TaF2Cl + F⁻", "ωB97M-V": 2.38, "PBE0-D3(BJ)": 2.54, "r²SCAN-D4": 2.68, "B2GP-PLYP-D3(BJ)": 2.41, "CCSD(T)": 2.33}, {"member": "e⁻ + TaF3Cl2 → TaF2Cl2 + F⁻", "ωB97M-V": 2.32, "PBE0-D3(BJ)": 2.37, "r²SCAN-D4": 2.56, "B2GP-PLYP-D3(BJ)": 2.4, "CCSD(T)": 2.39}], "agreement": {"margin": 0.05, "all methods": {"on_each_member's_sign": {"agree": 3, "disagree": 0}, "on_each_pair's_order": {"agree": 2, "disagree": 1}}, "PBE0-D3(BJ) against ωB97M-V": {"on_each_member's_sign": {"agree": 3, "disagree": 0}, "on_each_pair's_order": {"agree": 3, "disagree": 0}, "mean_difference": -0.02, "mean_absolute_difference_as_percent_of_the_mean_size": 5.9, "mean_absolute_difference_in_changes_between_members_as_percent_of_their_mean_size": 41.0}, "r²SCAN-D4 against ωB97M-V": {"on_each_member's_sign": {"agree": 3, "disagree": 0}, "on_each_pair's_order": {"agree": 3, "disagree": 0}, "mean_difference": 0.12, "mean_absolute_difference_as_percent_of_the_mean_size": 8.9, "mean_absolute_difference_in_changes_between_members_as_percent_of_their_mean_size": 45.7}, "B2GP-PLYP-D3(BJ) against ωB97M-V": {"on_each_member's_sign": {"agree": 3, "disagree": 0}, "on_each_pair's_order": {"agree": 2, "disagree": 0, "too_close_to_tell": 1}, "mean_difference": -0.00333, "mean_absolute_difference_as_percent_of_the_mean_size": 2.9, "mean_absolute_difference_in_changes_between_members_as_percent_of_their_mean_size": 19.0}, "CCSD(T) against ωB97M-V": {"on_each_member's_sign": {"agree": 3, "disagree": 0}, "on_each_pair's_order": {"agree": 2, "disagree": 1}, "mean_difference": -0.0333, "mean_absolute_difference_as_percent_of_the_mean_size": 3.0, "mean_absolute_difference_in_changes_between_members_as_percent_of_their_mean_size": 18.1}}}, {"quantity": "the threshold at 0 K of dissociative ionisation, in eV", "methods_and_checks": ["A threshold is the least energy that an electron has to bring for the parts at rest, with no barrier or resonance calculated, and a negative one means that the step gives out energy. Single points in PySCF, in a triple-zeta basis with diffuse functions (quadruple zeta for CCSD(T)), on ωB97X-D3(BJ) structures, with a shared spin–orbit shift and, unless the value is vertical, zero-point energy. A member may never have been made. Each ion has the lowest form that any start reached. Other isomers weren't searched for, and may lie lower. The check that follows covers only the members that are marked as within it. On 16 measured thresholds of dissociative ionisation (of halomethanes, three hydrides and three carbonyls), ωB97M-V is off by a mean of 0.25 eV (2.1%), which passes the limit of 3% that was set beforehand, as do its trends."], "members": [{"member": "e⁻ + TaF3 → TaF2⁺ + F + 2 e⁻", "ωB97M-V": 14.69, "PBE0-D3(BJ)": 14.42, "r²SCAN-D4": 14.5, "B2GP-PLYP-D3(BJ)": 14.64, "CCSD(T)": 14.71}, {"member": "e⁻ + TaF3Cl2 → TaF2Cl2⁺ + F + 2 e⁻", "ωB97M-V": 13.1, "PBE0-D3(BJ)": 12.95, "r²SCAN-D4": 13.11, "B2GP-PLYP-D3(BJ)": 13.05, "CCSD(T)": 13.1}], "agreement": {"margin": 0.05, "all methods": {"on_each_member's_sign": {"agree": 2, "disagree": 0}, "on_each_pair's_order": {"agree": 1, "disagree": 0}}, "PBE0-D3(BJ) against ωB97M-V": {"on_each_member's_sign": {"agree": 2, "disagree": 0}, "on_each_pair's_order": {"agree": 1, "disagree": 0}, "mean_difference": -0.21, "mean_absolute_difference_as_percent_of_the_mean_size": 1.5, "mean_absolute_difference_in_changes_between_members_as_percent_of_their_mean_size": 7.5}, "r²SCAN-D4 against ωB97M-V": {"on_each_member's_sign": {"agree": 2, "disagree": 0}, "on_each_pair's_order": {"agree": 1, "disagree": 0}, "mean_difference": -0.09, "mean_absolute_difference_as_percent_of_the_mean_size": 0.7, "mean_absolute_difference_in_changes_between_members_as_percent_of_their_mean_size": 12.6}, "B2GP-PLYP-D3(BJ) against ωB97M-V": {"on_each_member's_sign": {"agree": 2, "disagree": 0}, "on_each_pair's_order": {"agree": 1, "disagree": 0}, "mean_difference": -0.05, "mean_absolute_difference_as_percent_of_the_mean_size": 0.4, "mean_absolute_difference_in_changes_between_members_as_percent_of_their_mean_size": 0.0}, "CCSD(T) against ωB97M-V": {"on_each_member's_sign": {"agree": 2, "disagree": 0}, "on_each_pair's_order": {"agree": 1, "disagree": 0}, "mean_difference": 0.01, "mean_absolute_difference_as_percent_of_the_mean_size": 0.1, "mean_absolute_difference_in_changes_between_members_as_percent_of_their_mean_size": 1.3}}}, {"quantity": "the threshold at 0 K of dissociative attachment, with the electron on what remains, in eV", "methods_and_checks": ["A threshold is the least energy that an electron has to bring for the parts at rest, with no barrier or resonance calculated, and a negative one means that the step gives out energy. Single points in PySCF, in a triple-zeta basis with diffuse functions (quadruple zeta for CCSD(T)), on ωB97X-D3(BJ) structures, with a shared spin–orbit shift and, unless the value is vertical, zero-point energy. A member may never have been made. Each ion has the lowest form that any start reached. Other isomers weren't searched for, and may lie lower. Thresholds of attachment aren't checked against measurements."], "members": [{"member": "e⁻ + TaF3 → TaF2⁻ + F", "note": "The methods disagree on the spin of TaF2⁻: the singlet is lower in r²SCAN-D4, by up to 0.10 eV. The relaxed TaF2⁻ is taken as the triplet in every method.", "ωB97M-V": 5.19, "PBE0-D3(BJ)": 5.11, "r²SCAN-D4": 5.4, "B2GP-PLYP-D3(BJ)": 5.22, "CCSD(T)": 5.14}, {"member": "e⁻ + TaF3Cl2 → TaF2Cl2⁻ + F", "ωB97M-V": 3.63, "PBE0-D3(BJ)": 3.8, "r²SCAN-D4": 4.05, "B2GP-PLYP-D3(BJ)": 3.79, "CCSD(T)": 3.63}], "agreement": {"margin": 0.05, "all methods": {"on_each_member's_sign": {"agree": 2, "disagree": 0}, "on_each_pair's_order": {"agree": 1, "disagree": 0}}, "PBE0-D3(BJ) against ωB97M-V": {"on_each_member's_sign": {"agree": 2, "disagree": 0}, "on_each_pair's_order": {"agree": 1, "disagree": 0}, "mean_difference": 0.045, "mean_absolute_difference_as_percent_of_the_mean_size": 2.8, "mean_absolute_difference_in_changes_between_members_as_percent_of_their_mean_size": 16.0}, "r²SCAN-D4 against ωB97M-V": {"on_each_member's_sign": {"agree": 2, "disagree": 0}, "on_each_pair's_order": {"agree": 1, "disagree": 0}, "mean_difference": 0.315, "mean_absolute_difference_as_percent_of_the_mean_size": 7.1, "mean_absolute_difference_in_changes_between_members_as_percent_of_their_mean_size": 13.5}, "B2GP-PLYP-D3(BJ) against ωB97M-V": {"on_each_member's_sign": {"agree": 2, "disagree": 0}, "on_each_pair's_order": {"agree": 1, "disagree": 0}, "mean_difference": 0.095, "mean_absolute_difference_as_percent_of_the_mean_size": 2.2, "mean_absolute_difference_in_changes_between_members_as_percent_of_their_mean_size": 8.3}, "CCSD(T) against ωB97M-V": {"on_each_member's_sign": {"agree": 2, "disagree": 0}, "on_each_pair's_order": {"agree": 1, "disagree": 0}, "mean_difference": -0.025, "mean_absolute_difference_as_percent_of_the_mean_size": 0.6, "mean_absolute_difference_in_changes_between_members_as_percent_of_their_mean_size": 3.2}}}]}